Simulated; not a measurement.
{"formula": "ZnO", "space_group": "P3m1", "property": "band gap under pressure", "method": {"name": "r²SCAN, from cells of slightly less and more volume with the shape and atoms relaxed, at 0 K", "program": "dft", "known_error": "In our tests of r²SCAN on nine mostly stiff crystals without moments, the gap's dE/d ln V was on average 1.0 eV from the measured one and its dE/dP 7 meV per GPa, though a soft crystal's error per GPa can be many times that."}, "notes": ["The remaining notes are on the crystal's structure and ground state.", "The gap of an oxide of Zn, Cd, In or tetravalent Sn in r²SCAN is often half the real one."], "caution": "The crystal's structure or ground state is in some doubt; see the notes after the results.", "values": {"gap_slope_with_pressure_meV_per_GPa": 9.7, "gap_slope_with_log_volume_eV": -1.45, "least_direct_gap_slope_with_log_volume_eV": -1.45, "hydrostatic_bulk_modulus_GPa": 150}, "measured": ["Measured on ZnO (P63mc): bulk modulus 139.4 GPa (adiabatic).", "Measured on ZnO (wurtzite, P63mc): bulk modulus 142.4 GPa.", "Measured on ZnO (P63mc): pressure slope of the gap 23.5 meV/GPa.", "Measured on ZnO (wurtzite, P63mc): pressure slope of the gap 24.7 meV/GPa (6 K, A valence band)."], "structure": {"cell": {"a": 3.225, "c": 13.102}, "sites": [["Zn", "1a", 0, 0, 0], ["Zn", "1a", 0, 0, 0.3995], ["Zn", "1b", "1/3", "2/3", 0.1998], ["Zn", "1b", "1/3", "2/3", 0.5996], ["Zn", "1c", "2/3", "1/3", 0.7998], ["O", "1a", 0, 0, 0.2491], ["O", "1a", 0, 0, 0.8492], ["O", "1b", "1/3", "2/3", 0.0494], ["O", "1b", "1/3", "2/3", 0.4488], ["O", "1c", "2/3", "1/3", 0.649]], "relaxed_in": "r²SCAN", "starting_structure": "a calculated one from the Open Quantum Materials Database"}, "ground_state": {"method": "r²SCAN", "program": "dft", "energy_above_hull_meV_per_atom": 6, "band_gap_eV": 1.16, "magnetic_order": "none"}, "notes_on_the_results": {"notes": ["With 2% less and more volume (steps of 0.02 in ln V), and the shape and atoms relaxed, the pressure changes by +3.14 and −2.87 GPa, which is a bulk modulus of 150 GPa. Each 1% of volume changes a by 0.33% and c by 0.33%.", "The r²SCAN gap changes by +29 meV when squeezed and by −29 meV when stretched, so dE/d ln V is −1.45 eV and dE/dP is 9.7 meV per GPa.", "The gap stays direct, so the least direct gap has nearly the same slope.", "The remaining notes are on the crystal's structure and ground state.", "The crystal lies 6 meV per atom above another structure of this formula, a measured one (COD 2300450) in space group P6_3mc."]}, "run_times": {"this_property": ["r²SCAN relaxation in a fixed cell, 5 runs (10 atoms, 432 k-points): from 6 s (1 step) to 10 s (2 steps) on 16 vCPUs (AMD EPYC), summing to 40 s.", "r²SCAN single point with band energies, 3 runs (10 atoms, 98 k-points, bands at 50 k-points): 11 to 13 s each on 4 vCPUs (AMD EPYC), summing to 35 s.", "Together these used 13 vCPU-minutes."]}}